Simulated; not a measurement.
{"formula": "TaMoSb", "space_group": "P4/nmm", "property": "electric field gradients and quadrupole couplings", "method": {"name": "r²SCAN+rVV10", "program": "dft", "known_error": "In our tests on 74 crystals, 83 quadrupole couplings of various elements lay typically 10% from the measured ones, and within 25% four times in five, though small ones can be far off."}, "notes": ["The gradients are for atoms at rest. Vzz is the tensor's principal value of largest size. A coupling is the size of eQVzz/h, for the isotope's tabulated quadrupole moment Q (Stone, IAEA, INDC(NDS)-0833, 2021).", "Spin–orbit coupling is left out, which can move the gradients at and beside Ta and Sb. In our tests it moved some heavy elements' by next to nothing, and Bi's in Bi₂Se₃ by over half."], "caution": "Some of these results are doubtful; see the notes after them.", "values": {"sites": {"Ta": {"Vzz_1e21_V_per_m2": 10.5, "asymmetry": 0.0, "isotope": "181Ta", "quadrupole_coupling_size_MHz": 808, "highest_NQR_line_MHz": 173}, "Mo": {"Vzz_1e21_V_per_m2": 2.07, "asymmetry": 0.0, "isotope": "95Mo", "quadrupole_coupling_size_MHz": 1.1, "highest_NQR_line_MHz": 0.33}, "Sb": {"Vzz_1e21_V_per_m2": -12.4, "asymmetry": 0.0, "Vzz_axis": "along c (towards a neighbouring Ta)", "isotope": "121Sb", "quadrupole_coupling_size_MHz": 163, "highest_NQR_line_MHz": 49.0}}}, "structure": {"origin_choice": 2, "cell": {"a": 3.329, "c": 10.694}, "sites": [["Ta", "2c", 0.25, 0.25, 0.0779], ["Mo", "2c", 0.25, 0.25, 0.7842], ["Sb", "2c", 0.25, 0.25, 0.3622]], "relaxed_in": "r²SCAN+rVV10", "starting_structure": "a calculated one from the Alexandria database"}, "ground_state": {"method": "r²SCAN+rVV10", "program": "dft", "energy_above_hull_meV_per_atom": 106, "magnetic_order": "none"}, "notes_on_the_results": {"notes": ["By Löwdin's projections, Sb's p orbital along the axis of Vzz holds 1.20 electrons, and the two across it 1.04 each on average. These counts move charge from anions to cations, so they compare only between sites with like neighbours, and to about 0.03 electron. In our tests an imbalance of under 0.2 electron followed the gradient poorly.", "At Ta and Mo, a coarser mesh of k-points may change the gradient by up to a quarter, or by 0.04 × 10²¹ V/m² where it is small."]}, "run_times": {"this_property": ["r²SCAN+rVV10 single point with electric field gradients (6 atoms, 3,240 k-points): 13 s on 16 vCPUs (AMD EPYC).", "r²SCAN+rVV10 single point with electric field gradients (6 atoms, 1,536 k-points): 29 s on 4 vCPUs (Intel Xeon).", "r²SCAN+rVV10 single point (6 atoms, 726 k-points): 15 s on 4 vCPUs (AMD EPYC).", "Together these used 6.4 vCPU-minutes."]}}